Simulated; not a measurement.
{"material": "amorphous Ba₀.₉Ta₀.₁O₁.₁₅ on monolayer MoTe₂", "family": "amorphous insulators on monolayer channels", "design": {"channel": "MoTe2", "host": "Ba", "guest": "Ta", "share": 0.1, "nitrogen": 0}, "what": "one cell of amorphous Ba₀.₉Ta₀.₁O₁.₁₅", "formula": "Ba38Ta4O48", "method": "Quenched from the melt with the learned potential PET-MAD, which also gave the vibrations, and relaxed with its cell in r²SCAN (our DFT code). The gap with vibrations is from one snapshot, so its difference from the gap at rest is noisy. A gap is at Γ. It passes over one filled level for every 20 anions, and up to as many empty ones that are spread over fewer than ten atoms. Our DFT code is version 0.2.0, and VASP is version 6.6.1, in our patched build r10. PET-MAD gives forces in two ways, as the gradient of its energy and by a quicker direct prediction, which needn't agree with it. This cell was quenched with the gradient, and the glasses in the method's own check against measurements with the direct forces. The optical permittivity is from r²SCAN in VASP.", "check_against_measurements": {"summary": "This method failed its check, against 20 barriers for holes by photoemission on MoS₂ and WS₂ of one or more layers. A change of insulator was 1.31 eV off (root mean square), where 0.5 was allowed and predicting no change gives 1.28. The values were 1.0 eV off, and the worst, one each of TiO₂ and ZnO, 2.5 eV. Three changes of channel on silica were 0.95 eV off, against 0.57. Six conduction edges by internal photoemission were from 0.4 eV too low to 1.4 eV too high. These figures are from before hydrogen was tethered to the anions in the melt. The channel's gap, which the barrier for electrons subtracts, is unchecked, as are the density, the permittivity and the bonds.", "properties": {}}, "caveats": ["By our own rule, a cell is partly crystallised if its cations' strongest Bragg peak is over half a perfect crystal's. Glassy ones have 0.15 to 0.4 of it, and some lie between.", "The hybrid's gaps of these glasses can miss those of real films by about 2 eV either way. Silica's is 9.9 eV against a measured 8.9 (Afanas'ev and Stesmans, 2000)."], "quench_ps": 13.8, "partly_crystallised": false, "density_g_cm3": 5.295, "optical_permittivity_zz": 3.441, "gap_ev": {"r2scan": 2.688, "hse06": 3.542, "dielectric_dependent_pbe0": 4.586, "dielectric_dependent_pbe0_with_vibrations": 4.254}, "cations": {"Ba": {"anions_around": 4.868, "median_bond_angstrom": 2.625}, "Ta": {"anions_around": 4.5, "median_bond_angstrom": 1.881}}, "largest_force_left_ev_angstrom": 0.036, "structure_from_learned_potential": {"lattice_angstrom": [[12.892, 0.0, 0.0], [0.0, 12.892, 0.0], [0.0, 0.0, 12.892]], "sites_fractional": [["Ba", 0.3014, 0.1435, 0.8181], ["Ba", 0.1845, 0.0636, 0.3698], ["O", 0.5461, 0.7808, 0.4103], ["O", 0.4754, 0.5037, 0.7529], ["Ba", 0.0179, 0.3351, 0.2869], ["O", 0.4652, 0.231, 0.7623], ["Ba", 0.1002, 0.8628, 0.5786], ["O", 0.2579, 0.8874, 0.4428], ["Ba", 0.0075, 0.1187, 0.8299], ["Ba", 0.7359, 0.0972, 0.9367], ["O", 0.1768, 0.5376, 0.1064], ["O", 0.0799, 0.9486, 0.2316], ["Ba", 0.1249, 0.4382, 0.8131], ["Ba", 0.8652, 0.1876, 0.4905], ["O", 0.5744, 0.0142, 0.2362], ["O", 0.9509, 0.4835, 0.1495], ["O", 0.5797, 0.2845, 0.2543], ["Ba", 0.6739, 0.3902, 0.4075], ["O", 0.3036, 0.8486, 0.1079], ["O", 0.7261, 0.5783, 0.4154], ["Ba", 0.8033, 0.3938, 0.0115], ["O", 0.3345, 0.0806, 0.2373], ["O", 0.5562, 0.9249, 0.981], ["O", 0.4941, 0.0871, 0.5117], ["O", 0.4733, 0.5038, 0.4746], ["O", 0.2956, 0.2884, 0.4523], ["O", 0.3562, 0.9876, 0.9622], ["O", 0.8353, 0.3051, 0.3339], ["Ba", 0.0768, 0.5804, 0.562], ["O", 0.1385, 0.2507, 0.775], ["Ba", 0.6317, 0.5213, 0.6411], ["Ba", 0.8936, 0.6227, 0.3144], ["Ba", 0.3956, 0.3768, 0.6148], ["Ba", 0.7327, 0.749, 0.5037], ["O", 0.6295, 0.4714, 0.0821], ["Ba", 0.9223, 0.9175, 0.3606], ["O", 0.7181, 0.6896, 0.6893], ["O", 0.1539, 0.7312, 0.6966], ["O", 0.6693, 0.944, 0.6549], ["Ba", 0.1589, 0.7635, 0.2844], ["O", 0.4424, 0.3167, 0.0464], ["Ba", 0.3017, 0.4609, 0.348], ["Ba", 0.588, 0.7991, 0.7859], ["O", 0.7949, 0.7915, 0.2939], ["O", 0.1002, 0.4527, 0.4107], ["O", 0.0146, 0.7031, 0.1365], ["Ba", 0.1368, 0.3039, 0.5538], ["Ba", 0.2013, 0.8619, 0.8486], ["O", 0.2263, 0.9926, 0.7109], ["O", 0.7869, 0.057, 0.3873], ["O", 0.7476, 0.4609, 0.8278], ["O", 0.0449, 0.1852, 0.4261], ["O", 0.2332, 0.4809, 0.6528], ["Ba", 0.5732, 0.6236, 0.2928], ["O", 0.0808, 0.9824, 0.9473], ["Ba", 0.4836, 0.1114, 0.0895], ["Ta", 0.8096, 0.9586, 0.6881], ["O", 0.4961, 0.7784, 0.1233], ["Ba", 0.4363, 0.193, 0.3619], ["Ba", 0.7458, 0.1602, 0.2208], ["Ba", 0.4053, 0.8815, 0.2845], ["Ba", 0.3763, 0.946, 0.5953], ["O", 0.8326, 0.1015, 0.6922], ["O", 0.3948, 0.7575, 0.9171], ["Ba", 0.868, 0.6188, 0.7952], ["O", 0.6933, 0.3212, 0.5918], ["O", 0.8059, 0.0134, 0.0874], ["Ta", 0.425, 0.8592, 0.0137], ["Ba", 0.603, 0.157, 0.6522], ["O", 0.6466, 0.2555, 0.0525], ["Ba", 0.363, 0.6163, 0.1104], ["O", 0.8918, 0.8975, 0.5862], ["Ba", 0.6224, 0.9718, 0.4236], ["O", 0.4398, 0.7744, 0.6695], ["O", 0.8651, 0.2375, 0.9051], ["O", 0.3381, 0.6645, 0.2977], ["O", 0.8327, 0.9144, 0.8221], ["Ba", 0.549, 0.375, 0.8742], ["Ba", 0.2064, 0.0254, 0.0967], ["Ba", 0.9576, 0.8964, 0.0658], ["Ba", 0.8463, 0.3328, 0.7276], ["O", 0.0193, 0.7362, 0.4239], ["Ba", 0.3332, 0.6358, 0.7572], ["Ta", 0.04, 0.5726, 0.0805], ["O", 0.4586, 0.4632, 0.212], ["O", 0.0071, 0.5633, 0.941], ["Ta", 0.5447, 0.367, 0.1361], ["Ba", 0.398, 0.6852, 0.4944], ["O", 0.9723, 0.4817, 0.6988], ["Ba", 0.6767, 0.8724, 0.1499]]}, "structure_after_r2scan": {"lattice_angstrom": [[12.912, -0.181, -0.035], [-0.181, 12.646, 0.381], [-0.035, 0.381, 12.901]], "sites_fractional": [["Ba", 0.3009, 0.1305, 0.7985], ["Ba", 0.1867, 0.0722, 0.3865], ["O", 0.565, 0.7954, 0.3515], ["O", 0.4988, 0.5396, 0.7572], ["Ba", 0.0139, 0.3213, 0.2995], ["O", 0.4742, 0.2422, 0.7722], ["Ba", 0.0847, 0.874, 0.5875], ["O", 0.2669, 0.8909, 0.449], ["Ba", 0.0043, 0.1096, 0.8504], ["Ba", 0.7315, 0.1167, 0.9575], ["O", 0.1837, 0.5753, 0.9953], ["O", 0.0972, 0.9522, 0.267], ["Ba", 0.1324, 0.4305, 0.8237], ["Ba", 0.8537, 0.1486, 0.5001], ["O", 0.5478, 0.0404, 0.2645], ["O", 0.0005, 0.4698, 0.1298], ["O", 0.5695, 0.2952, 0.2605], ["Ba", 0.676, 0.3901, 0.4117], ["O", 0.3099, 0.8499, 0.0921], ["O", 0.7473, 0.5786, 0.405], ["Ba", 0.8201, 0.4132, 0.008], ["O", 0.3126, 0.0981, 0.2327], ["O", 0.5412, 0.9868, 0.0056], ["O", 0.4879, 0.0809, 0.5342], ["O", 0.4879, 0.4734, 0.4816], ["O", 0.2933, 0.2791, 0.4715], ["O", 0.3386, 0.0221, 0.967], ["O", 0.8299, 0.284, 0.3441], ["Ba", 0.0868, 0.5776, 0.561], ["O", 0.1425, 0.2424, 0.7847], ["Ba", 0.6491, 0.5117, 0.6343], ["Ba", 0.9124, 0.6007, 0.2984], ["Ba", 0.3961, 0.371, 0.6239], ["Ba", 0.7925, 0.7574, 0.483], ["O", 0.6741, 0.4891, 0.119], ["Ba", 0.9054, 0.9272, 0.2726], ["O", 0.7328, 0.6884, 0.6553], ["O", 0.118, 0.7236, 0.7081], ["O", 0.6591, 0.931, 0.6674], ["Ba", 0.1527, 0.7651, 0.3238], ["O", 0.4547, 0.3646, 0.0473], ["Ba", 0.3166, 0.4521, 0.3522], ["Ba", 0.5834, 0.7449, 0.7726], ["O", 0.8099, 0.7571, 0.2101], ["O", 0.1029, 0.4503, 0.408], ["O", 0.0562, 0.6987, 0.1471], ["Ba", 0.1306, 0.3015, 0.5664], ["Ba", 0.175, 0.8351, 0.8624], ["O", 0.2007, 0.9747, 0.7162], ["O", 0.7803, 0.0167, 0.3829], ["O", 0.7554, 0.4627, 0.8175], ["O", 0.0339, 0.1776, 0.4506], ["O", 0.2405, 0.482, 0.6629], ["Ba", 0.635, 0.6408, 0.2454], ["O", 0.0473, 0.9435, 0.956], ["Ba", 0.4514, 0.1473, 0.0936], ["Ta", 0.7916, 0.9311, 0.7227], ["O", 0.5, 0.7828, 0.0758], ["Ba", 0.4365, 0.1851, 0.3743], ["Ba", 0.7231, 0.1626, 0.2329], ["Ba", 0.3914, 0.8971, 0.2804], ["Ba", 0.3663, 0.9303, 0.6137], ["O", 0.8124, 0.0721, 0.757], ["O", 0.3991, 0.8245, 0.8707], ["Ba", 0.8885, 0.6337, 0.7675], ["O", 0.7088, 0.2992, 0.5926], ["O", 0.8051, 0.0075, 0.1024], ["Ta", 0.4221, 0.8918, 0.9945], ["Ba", 0.6019, 0.1469, 0.6732], ["O", 0.6496, 0.2811, 0.0604], ["Ba", 0.3569, 0.6385, 0.1166], ["O", 0.8881, 0.9049, 0.6226], ["Ba", 0.6096, 0.9551, 0.4519], ["O", 0.4438, 0.7549, 0.6339], ["O", 0.8802, 0.2461, 0.9203], ["O", 0.3183, 0.6589, 0.3058], ["O", 0.7948, 0.8401, 0.8411], ["Ba", 0.5563, 0.3865, 0.8755], ["Ba", 0.1793, 0.0043, 0.0972], ["Ba", 0.8946, 0.8284, 0.0242], ["Ba", 0.853, 0.3271, 0.7331], ["O", 0.9855, 0.7274, 0.4357], ["Ba", 0.3298, 0.6371, 0.7488], ["Ta", 0.0553, 0.5903, 0.0578], ["O", 0.4828, 0.4948, 0.2119], ["O", 0.9552, 0.6261, 0.9593], ["Ta", 0.5616, 0.392, 0.1431], ["Ba", 0.4494, 0.6707, 0.4626], ["O", 0.9872, 0.4718, 0.6993], ["Ba", 0.6443, 0.8973, 0.1656]]}, "run_times": ["r²SCAN and HSE06 on the channel in our DFT code, 2 runs (3 to 12 atoms): 17 to 235 s each on 16 vCPUs (AMD EPYC, Intel Xeon).", "melt and quench of the film with PET-MAD, 16 runs (135 atoms): 1,082 to 2,100 s each on 4 vCPUs (AMD EPYC, Intel Xeon).", "relaxation of the sheet on the film with PET-MAD and D3, 16 runs (171 atoms): 198 to 643 s each on 4 vCPUs (AMD EPYC, Intel Xeon).", "r²SCAN+rVV10 relaxation of the stack in our DFT code, 16 runs (171 atoms): 162 to 581 s each on 16 vCPUs (AMD EPYC, Intel Xeon).", "melt, quench and vibrations of the glass with PET-MAD, on its energy's gradient, 6 runs (90 atoms): 2,747 to 2,887 s each on 4 vCPUs (AMD EPYC).", "r²SCAN relaxation of the glass in our DFT code, 6 runs (90 atoms): 267 to 995 s each on 16 vCPUs (AMD EPYC, Intel Xeon).", "levels of the glass in our DFT code, once with HSE06 and twice with dielectric-dependent PBE0, 6 runs (90 atoms): 254 to 603 s each on 16 vCPUs (AMD EPYC, Intel Xeon)."]}